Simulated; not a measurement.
{"formula": "Ni2.167Co0.833V2O8", "space_group": "Cmce", "property": "random alloy", "of": {"alloy": "(Ni1-xCox)3V2O8", "x": 0.278}, "method": {"name": "r²SCAN+U (U = 2.3 eV on Co, 2.4 eV on Ni and 1 eV on V) on a special quasirandom cell of 78 atoms, at 0 K and without the entropy of mixing; the gap is HSE06's without spin–orbit coupling, from that cell's highest filled level to its lowest empty one", "program": "The DFT code, and icet 4.0 for the arrangement", "known_error": "In our tests on 44 magnetic insulators of 3d metals, HSE06 missed the measured gap, mostly an edge of absorption, by 0.7 eV on average, and was usually too wide."}, "notes": ["The gap is that of one small arrangement, whose outermost levels may lie on a few atoms, so it can differ in a larger cell.", "r²SCAN+U can choose the wrong magnetic order for an end member, or give one to a crystal that really has none.", "The distances are means over each shared site's 6 nearest atoms.", "Co is spread evenly over 2 kinds of site, though real atoms may prefer one.", "The formation energy is relative to Co's fitted energy, Ni's fitted energy, V's fitted energy and O₂'s fitted energy."], "values": {"band_gap_eV": 3.43, "mixing_energy_meV_per_atom": 0.5, "interaction_parameter_eV_per_shared_site": 0.012, "formation_energy_eV_per_atom": -1.901, "net_spin_moment_μB_per_atom": null, "mean_sizes_of_spin_moments_in_atomic_spheres_μB": {"Co": 2.58, "Ni": 1.68, "V": 0.05}, "density_g_per_cm3": 4.81, "volume_Å3_per_atom": 10.8, "volume_above_vegards_law_percent": 0.0, "mean_nearest_neighbour_distances_Å": {"Ni–O": 2.06, "Co–O": 2.08}}, "structure": {"cell": {"a": 5.95, "b": 11.431, "c": 8.254}, "sites": [[{"Ni": 0.722, "Co": 0.278}, "4a", 0, 0, 0], [{"Ni": 0.722, "Co": 0.278}, "8e", 0.25, 0.1311, 0.25], ["V", "8f", 0, 0.1237, 0.6186], ["O", "8f", 0, -0.0006, 0.2465], ["O", "8f", 0, 0.2493, 0.2291], ["O", "16g", 0.2327, 0.1185, 0.4991]], "relaxed_in": "r²SCAN+U", "starting_structure": "one between the relaxed Ni3V2O8 and Co3V2O8, both begun in the structure of Ni3V2O8, which is a measured one from the Crystallography Open Database"}, "ground_state": {"method": "r²SCAN+U", "program": "dft", "energy_above_hull_meV_per_atom": 1}, "notes_on_the_results": {"notes": ["The cell's spins were started in the ferrimagnetic order that was found for Ni3V2O8, but any on Co as they lie in Co3V2O8, with its ions' orbitals filled as in the end members. No other start was tried, so a lower state may exist, and a real alloy's spins may be disordered. The mixing energy is taken from each end member's own lowest state, which for Co3V2O8 is ferromagnetic.", "The cell's net moment of 0.27 μB per atom doesn't count as a value, since it depends on how this one arrangement shares the atoms between the two directions of spin.", "The structure is the supercell's average, in Ni3V2O8's symmetry, and the atoms lie up to 0.03 Å from its sites. A learned potential took the relaxation's first steps, and DFT finished it."]}, "run_times": {"this_property": ["The learned potential PET-OMat, first guess at the structure, which DFT may not use, 2 runs (26 atoms): 10 to 14 s each on 4 vCPUs (AMD EPYC).", "r²SCAN+U single point, 11 runs (26 atoms): from 9 s (45 k-points, light settings) to 3.4 min (160 k-points, spin-polarised) on 4 vCPUs, summing to 8.0 min.", "r²SCAN+U single point, 15 runs (spin-polarised, light settings): from 10 s (26 atoms, 45 k-points) to 37 s (52 atoms, 24 k-points) on 16 vCPUs, summing to 5.0 min.", "r²SCAN+U relaxation (26 atoms, 45 k-points, spin-polarised, 6 steps): 1.9 min on 4 vCPUs (AMD EPYC 7R43).", "r²SCAN+U single point with band energies (26 atoms, 160 k-points, bands at 64 k-points, spin-polarised): 2.6 min on 4 vCPUs (Intel Xeon Platinum 8259CL).", "r²SCAN+U single point with band energies, 2 runs (26 atoms, 160 k-points, spin-polarised): 17 s (bands at 27 k-points) and 31 s (bands at 17 k-points) on 16 vCPUs.", "r²SCAN+U single point, 5 runs (26 atoms): from 16 s (40 k-points, light settings) to 50 s (45 k-points, spin-polarised) on 4 vCPUs (AMD EPYC), summing to 2.3 min.", "r²SCAN+U single point, 25 runs (spin-polarised): from 10 s (26 atoms, 40 k-points, light settings) to 6.2 min (78 atoms, 48 k-points) on 16 vCPUs (AMD EPYC), summing to 14 min.", "r²SCAN+U search for the lowest filling of the orbitals, 3 runs (26 atoms, 12 k-points, spin-polarised, light settings): 49 s to 9.7 min each on 4 vCPUs (AMD EPYC), summing to 17 min.", "r²SCAN+U relaxation, 8 runs (spin-polarised): from 22 s (26 atoms, 45 k-points, 5 steps) to 5.2 min (78 atoms, 3×3×3 k-mesh, 4 steps) on 16 vCPUs (AMD EPYC), summing to 15 min.", "r²SCAN+U single point with band energies, 4 runs (spin-polarised): from 31 s (26 atoms, 144 k-points, bands at 20 k-points) to 7.1 min (78 atoms, 48 k-points, bands at 21 k-points) on 16 vCPUs (AMD EPYC), summing to 16 min.", "The learned potential PET-OMat, relaxations of the shaken end members, with the choice of their supercell (78 atoms): 41 s on 4 vCPUs (AMD EPYC).", "icet and the learned potential PET-OMat, search for a special quasirandom structure, and its relaxation to start DFT from (78 atoms): 28 s on 4 vCPUs (AMD EPYC).", "HSE06 single point with band energies (78 atoms, 8 k-points, bands at 2 k-points, spin-polarised): 5.3 min on 32 vCPUs (AMD EPYC).", "Together these used 19 vCPU-hours.", "Its runs, timed or not, include those on its pure end members."]}}